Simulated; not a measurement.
{"formula": "Fe19Si12O48", "space_group": "P-1", "property": "relaxed structure and formation energy", "method": {"name": "r²SCAN+U (U = 2.5 eV on Fe)", "program": "dft", "known_error": "On oxides and halides with a U in our tests, it missed measured formation enthalpies by 0.03 eV per atom and volumes by 1% on average. Its competing phases and elements may have used any of our builds. Put on one zero, their energies agreed within 0.13 meV per atom in nine of ten, but about one magnetic run in fifty ended in another state."}, "notes": ["A learned potential took the relaxation's first steps, and DFT finished it. No distortion of lower symmetry was looked for, except any that an order of spins or orbitals brings, so the crystal may be unstable against one.", "The hull is built from a list of measured and predicted phases of these elements, in the same method. Most of those were relaxed by a learned potential and then loosely by DFT, which in a few left the potential's cell as it was.", "The energies of the metals with a U, and of O₂, F₂ and Cl₂, each have a shift that is fitted to measured formation enthalpies.", "A label such as Fe1 counts that element's sites, in the structure's order.", "The formation energy is relative to Fe's fitted energy, diamond Si and O₂'s fitted energy.", "In our tests on oxides, the gap in r²SCAN with a U missed measured ones by 0.5 eV on average, and was about as often too wide as too narrow.", "r²SCAN+U can choose the wrong magnetic order, or give one to a crystal that really has none."], "caution": "Some of these results are doubtful; see the notes after them.", "values": {"formation_energy_eV_per_atom": -2.266, "energy_above_hull_meV_per_atom": 41, "band_gap_eV": 0.97, "density_g_per_cm3": 4.13, "volume_Å3_per_atom": 11.02, "magnetic_order": "ferrimagnetic", "kind_of_order_is_decided_in_this_method": true, "net_moment_μB_per_formula_unit": 2.0, "dimensions_of_bonding": 3, "is_polar": false, "nearest_neighbours_Å": {"Si–O": 1.6, "Fe–O": 1.93}, "neighbours": {"Fe1, Fe6, Fe7, Fe8 and Fe10": "6 O at 2.02 to 2.39 Å [FeO₆ octahedron, uneven bonds, angles 68 to 120°]", "Fe2, Fe3, Fe4, Fe5 and Fe9": "6 O at 1.93 to 2.22 Å [FeO₆ octahedron, uneven bonds, angles 71 to 113°]", "Si1, Si2, Si3, Si4, Si5 and Si6": "4 O at 1.60 to 1.68 Å [SiO₄ tetrahedron, angles 96 to 117°]", "O1, O8, O10, O16, O17, O21, O22, O23 and O24": "1 Si at 1.63 to 1.68 Å and 3 Fe at 2.00 to 2.39 Å", "O2, O3, O4, O5, O6, O7, O9, O11, O12, O13, O14, O15, O18, O19 and O20": "1 Si at 1.60 to 1.65 Å and 2 Fe at 1.93 to 2.19 Å"}, "shortest_distances_of_other_pairs_Å": {"Fe–Si": 2.74, "Fe–Fe": 3.16, "Si–Si": 3.54}, "lowest_mixture_of_other_formulas": [{"formula": "Fe3O4", "space_group": "Imma", "share_of_atoms": 0.443, "formation_energy_eV_per_atom": -1.65, "structure_is_from": "the Materials Project"}, {"formula": "SiO2", "space_group": "P3_221", "share_of_atoms": 0.38, "formation_energy_eV_per_atom": -3.12, "structure_is_from": "the Materials Project"}, {"formula": "Fe2SiO4", "space_group": "Pnma", "share_of_atoms": 0.177, "formation_energy_eV_per_atom": -2.203, "structure_is_from": "the Materials Project"}], "energy_above_that_mixture_meV_per_atom": 41}, "structure": {"cell": {"a": 7.58, "b": 11.308, "c": 11.333, "alpha": 68.41, "beta": 74.8, "gamma": 81.65}, "sites": [["Fe", "1a", 0, 0, 0], ["Fe", "2i", 0.0705, 0.3257, 0.2724], ["Fe", "2i", 0.071, 0.3276, 0.7757], ["Fe", "2i", 0.2577, 0.0105, 0.2239], ["Fe", "2i", 0.2646, 0.0053, 0.7271], ["Fe", "2i", 0.3173, 0.8361, 0.5058], ["Fe", "2i", 0.3209, 0.3415, 0.4954], ["Fe", "2i", 0.3309, 0.3375, -0.0012], ["Fe", "2i", 0.3993, 0.6634, 0.2714], ["Fe", "2i", 0.413, 0.6642, 0.7815], ["Si", "2i", 0.0144, 0.7641, 0.4021], ["Si", "2i", 0.0517, 0.8038, 0.9024], ["Si", "2i", 0.2758, 0.5315, 0.1004], ["Si", "2i", 0.3243, 0.5681, 0.5979], ["Si", "2i", 0.3365, 0.096, 0.4078], ["Si", "2i", 0.3856, 0.1353, 0.9029], ["O", "2i", 0.0195, 0.0442, 0.169], ["O", "2i", 0.0303, 0.794, 0.0525], ["O", "2i", 0.0608, 0.2998, 0.1088], ["O", "2i", 0.0611, 0.528, 0.1825], ["O", "2i", 0.0811, 0.3171, 0.4482], ["O", "2i", 0.1298, 0.6742, 0.3192], ["O", "2i", 0.1353, 0.8746, 0.3919], ["O", "2i", 0.1611, 0.191, 0.6698], ["O", "2i", 0.185, 0.1454, 0.3188], ["O", "2i", 0.2039, 0.6668, 0.6691], ["O", "2i", 0.2172, 0.452, 0.606], ["O", "2i", 0.2619, 0.8153, 0.8166], ["O", "2i", 0.2583, 0.0014, 0.5557], ["O", "2i", 0.2681, 0.0331, 0.8927], ["O", "2i", 0.2994, 0.5338, 0.9542], ["O", "2i", 0.321, 0.2868, 0.8274], ["O", "2i", 0.3345, 0.3804, 0.1786], ["O", "2i", 0.3654, 0.1301, 0.0515], ["O", "2i", 0.3945, 0.6336, 0.1104], ["O", "2i", 0.4024, 0.8627, 0.1804], ["O", "2i", 0.4085, 0.6656, 0.4491], ["O", "2i", 0.4525, 0.2049, 0.4109], ["O", "2i", 0.4603, 0.9983, 0.3326], ["O", "2i", 0.4949, 0.4788, 0.3381]], "relaxed_in": "r²SCAN+U (U = 2.5 eV on Fe)", "before_relaxation": {"source": "a calculated one from the Materials Project", "space_group": "P-1", "cell": {"a": 7.704, "b": 11.443, "c": 11.464, "alpha": 68.24, "beta": 74.64, "gamma": 81.69}, "sites": [["Fe", "1a", 0, 0, 0], ["Fe", "2i", 0.0715, 0.325, 0.2711], ["Fe", "2i", 0.0715, 0.3299, 0.7738], ["Fe", "2i", 0.2562, 0.0084, 0.2254], ["Fe", "2i", 0.2644, 0.0051, 0.7285], ["Fe", "2i", 0.3178, 0.8368, 0.5061], ["Fe", "2i", 0.3198, 0.3415, 0.4951], ["Fe", "2i", 0.3315, 0.3356, 0.0002], ["Fe", "2i", 0.3994, 0.663, 0.2698], ["Fe", "2i", 0.4116, 0.6626, 0.78], ["Si", "2i", 0.0145, 0.7625, 0.403], ["Si", "2i", 0.0512, 0.804, 0.9032], ["Si", "2i", 0.2769, 0.5317, 0.0983], ["Si", "2i", 0.3248, 0.5692, 0.5976], ["Si", "2i", 0.3371, 0.0958, 0.4072], ["Si", "2i", 0.3845, 0.1349, 0.9035], ["O", "2i", 0.0194, 0.0441, 0.1683], ["O", "2i", 0.0304, 0.7931, 0.0531], ["O", "2i", 0.0603, 0.2996, 0.1092], ["O", "2i", 0.0643, 0.5276, 0.1819], ["O", "2i", 0.0825, 0.3191, 0.447], ["O", "2i", 0.1298, 0.6727, 0.321], ["O", "2i", 0.1349, 0.8737, 0.3914], ["O", "2i", 0.1603, 0.193, 0.6687], ["O", "2i", 0.1854, 0.1444, 0.3203], ["O", "2i", 0.2015, 0.6678, 0.667], ["O", "2i", 0.2172, 0.4523, 0.6084], ["O", "2i", 0.2602, 0.8168, 0.8168], ["O", "2i", 0.2613, 0.0016, 0.5561], ["O", "2i", 0.2683, 0.034, 0.8904], ["O", "2i", 0.2965, 0.536, 0.9516], ["O", "2i", 0.3208, 0.2868, 0.8298], ["O", "2i", 0.3334, 0.3799, 0.1743], ["O", "2i", 0.3657, 0.1263, 0.0526], ["O", "2i", 0.395, 0.6333, 0.1096], ["O", "2i", 0.4045, 0.8608, 0.1805], ["O", "2i", 0.4115, 0.6663, 0.4484], ["O", "2i", 0.4547, 0.2063, 0.4064], ["O", "2i", 0.4589, 0.9982, 0.3324], ["O", "2i", 0.496, 0.4784, 0.3377]]}}, "notes_on_the_results": {"notes": ["Through its 6 O, each Fe shares edges with 1 to 3 Fe and 1 to 2 Si, and corners with 4 to 7 Fe (Fe–O–Fe 110 to 137°) and 2 to 4 Si. Through their 4 O, Si1 to Si3 and Si6 each share edges with 2 Fe, and corners with 5 Fe. Through its 4 O, Si4 shares edges with 3 Fe, and corners with 5 Fe. Through its 4 O, Si5 shares edges with 2 Fe, and corners with 6 Fe.", "No other structure of this formula was found to lie lower.", "Occupations of the d shells' natural orbitals, out of 1 for each spin, with U = 2.5 eV on Fe: Fe1, majority 1.00 × 2, 0.99 × 3 and minority 0.98, 0.12, 0.09, 0.03 × 2; Fe2, majority 1.00 × 3, 0.99 × 2 and minority 0.24, 0.23, 0.10, 0.09, 0.08; Fe3, majority 1.00 × 3, 0.99 × 2 and minority 0.24, 0.22, 0.11, 0.09, 0.08; Fe4, majority 1.00 × 3, 0.99 × 2 and minority 0.24, 0.23, 0.11, 0.09, 0.08. Other sites are left out.", "The electrons with a U may settle in several states, and this is the lowest that a search found in this cell.", "Whether the band gap is direct is left open, since the calculated cell is nearly 3 copies of a smaller one, whose bands it folds together."]}, "run_times": {"relaxation_and_ground_state": ["The learned potential PET-OMat, first guess at the structure, which DFT may not use (79 atoms): 17 s on 4 vCPUs (AMD EPYC).", "r²SCAN+U single point (79 atoms, 12 k-points, spin-polarised): 4.6 min on 4 vCPUs (Intel Xeon 6975P-C).", "r²SCAN+U single point, 3 runs (79 atoms, spin-polarised): from 2.7 min (12 k-points) to 4.8 min (60 k-points) on 16 vCPUs (AMD EPYC), summing to 11 min.", "r²SCAN+U single point (79 atoms, 12 k-points, spin-polarised): 5 s on one H100 GPU.", "r²SCAN+U search for the lowest filling of the orbitals, 2 runs (79 atoms, 4 k-points, spin-polarised, light settings): 2.7 to 19 min each on 16 vCPUs.", "r²SCAN+U relaxation (79 atoms, 24 k-points, spin-polarised, 9 steps): 6.2 min on 16 vCPUs (AMD EPYC).", "r²SCAN+U single point, 60 runs: from 33 s (79 atoms, 24 k-points, light settings) to 9.7 min (158 atoms, 30 k-points, spin-polarised) on 16 vCPUs, summing to 2.8 h.", "r²SCAN+U relaxation, 2 runs (spin-polarised): 6.3 min (79 atoms, 24 k-points, 7 steps) and 7.5 min (158 atoms, 6 k-points, 8 steps) on 16 vCPUs (Intel Xeon).", "r²SCAN+U single point with band energies, 2 runs (79 atoms, 60 k-points, spin-polarised): 5.2 min (bands at 56 k-points) and 5.2 min (bands at 115 k-points) on 16 vCPUs (Intel Xeon).", "Together these used 61 vCPU-hours and 5 s of an H100."]}}